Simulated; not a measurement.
{"formula": "TiO2", "space_group": "I4_1/amd", "property": "point defect", "of": {"defect": "Si on Ti's site"}, "method": {"name": "HSE06 supercell at one k-point, with the atoms relaxed from where r²SCAN left them after a search in PBEsol, and corrected for its size, with r²SCAN's changes of energy in a larger supercell of 144 atoms", "program": "VASP 6.6.1, with our DFT code for the band gap and the permittivities, and pydefect 0.10.1 for the correction", "known_error": "This sort of defect wasn't checked systematically, but donors' levels deeper than 0.1 eV were 0.3 eV from measured ones on average, and anion vacancies' 0.5 eV; those tests had no larger supercell and no relaxation in the hybrid."}, "notes": ["Charges from +4 to −2 were calculated, in a supercell of 72 atoms whose images lie 9.6 Å apart. There, at one mean-value k-point, away from Γ, VASP relaxed 25 defect structures with PBEsol, and then, with r²SCAN, the best at each charge that the defect held. A relaxation stops, often at its first step in the second functional, once it is predicted to gain under 4 meV more in the first or 8 meV in the second, and that gain is counted. One that runs out of steps may have up to 50 meV left. The size correction (after Kumagai and Oba) uses a static permittivity of 27 to 57 by axis.", "An electron that might trap itself beside it wasn't sought. This Si has no valence electron left to give once the defect's charge is 0, so at +2 the further holes are on the host's atoms, some of which may have formed a new bond. Only the nearest neighbours are listed, so longer bonds may be left out.", "In such a compound of Ti, HSE06's gap may be too wide as well as too narrow, and the levels' depths err with it.", "The remaining notes are on the crystal's structure and ground state.", "The gap in r²SCAN is typically 20 to 30% too narrow, by our tests."], "caution": "Some of these results are doubtful; see the notes after them.", "structure": {"origin_choice": 2, "cell": {"a": 3.778, "c": 9.583}, "sites": [["Ti", "4a", 0, 0.75, 0.125], ["O", "8e", 0, 0.25, 0.0823]], "relaxed_in": "r²SCAN", "starting_structure": "a measured one from the Crystallography Open Database"}, "values": {"host_band_gap_eV": 3.67, "stable_charges": null, "transition_levels": [{"charges": "+3/+2", "above_valence_band_eV": null, "below_conduction_band_eV": null}, {"charges": "+2/0", "above_valence_band_eV": null, "below_conduction_band_eV": null}]}, "ground_state": {"method": "r²SCAN", "program": "our DFT code", "energy_above_hull_meV_per_atom": 0, "magnetic_order": "none"}, "notes_on_the_results": {"notes": ["VASP then relaxed the perfect cell and six of the defect's structures in HSE06, on the same lattice. The perfect cell's atoms moved by up to 0.01 Å, which gained 0.03 eV, and the defect's structures were given the same moves beforehand. The valence-band top is the perfect cell's highest level, moved by r²SCAN's step from its k-point to the true top. The gap of 3.67 eV is HSE06's by our DFT code on r²SCAN's structure, plus the 0.03 eV by which relaxing widened it at the cell's k-point.", "The study in r²SCAN has these doubts. The closed shell at a charge of +2 came out unstable beside a stable open one, from whose structure it wasn't started. So a lower form or spin of it may have been missed, and its energy and levels aren't settled. The hybrid started only from its structures, so a level beside a charge of +2 isn't settled here either.", "With r²SCAN, VASP also relaxed the states that are stable or nearly so in a larger supercell, of 144 atoms whose images lie 12.2 Å apart, and corrected them likewise. That changed their energies by +0.15 eV at +3, +0.08 eV at +2, +0.05 eV at +1 and +0.02 eV at 0. HSE06 wasn't run in that cell, and its energies at those charges are given the same changes.", "As the Fermi level rises through the gap, the defect's charge seems to go from +3 to +2, then 0. (+3/+2) isn't settled, and came out 1.06 eV above the valence-band top and 2.61 eV below the conduction-band bottom. (+2/0) isn't settled, and came out 1.11 eV above the valence-band top and 2.55 eV below the conduction-band bottom. It takes more than one electron at once (negative U), and there the charge +1 lies 0.29 eV higher. No negative state was found to be stable in the gap.", "Counting from the valence-band top, the study from r²SCAN's energies, in HSE06's gap of 3.64 eV on r²SCAN's structure, has (+3/0) at 0.85 eV. Not all of that study's levels are settled.", "At a charge of 0, it has 6 O at 1.78 to 1.82 Å, where Ti had 6 O at 1.93 to 1.98 Å. At a charge of +2, it has 5 O at 1.65 to 1.81 Å, where Ti had 6 O at 1.93 to 1.98 Å, and lies 0.5 Å off the site, and one O atom has moved 1.2 Å off its site. At a charge of +3, with one unpaired electron and 88% of the atoms' spin on two O, it has 5 O at 1.64 to 1.85 Å, where Ti had 6 O at 1.93 to 1.98 Å, and lies 0.6 Å off the site, and one O atom has moved 1.3 Å off its site.", "The defect's own relaxation in HSE06 gained 0.32 eV at +4, 0.05 eV at +3, 0.03 eV at +2, 0.05 eV at +1 and 0.01 eV at 0.", "The following capture's numbers are only for information, and aren't settled, since one of its two states isn't counted as stable. At a charge of +2 the defect can capture an electron from the conduction-band bottom, which frees 2.27 eV. Its luminescence isn't settled, since with the atoms held the charge of +1 didn't stay on the defect, so these numbers are only for information. The atoms then move, by 6.8 amu^½ Å in mass-weighted distance, and give 2.54 eV to phonons, which is more than that, so it gives off no light. Of that relaxation, 0.15 eV is the correction for the cell's size, mostly for the ions' polarisation beyond it. The motion and its forces are only those within the cell. By the forces that set off that motion, the phonons' mean energy is 8 meV, and so the Huang–Rhys factor is 325. The two states' parabolas cross 0.01 eV up, which is the classical barrier to capture without light. Any error in HSE06's gap passes into these energies. This capture is at the level (+2/+1), 1.40 eV above the valence-band top and 2.27 eV below the conduction-band bottom. That isn't among the levels above, since the state at a charge of +1 misses being stable by 0.29 eV where it comes nearest. In that state, with one unpaired electron and 73% of the atoms' spin on one O, it has 6 O at 1.76 to 1.85 Å, where Ti had 6 O at 1.93 to 1.98 Å."]}, "run_times": {"this_property": ["Our DFT code, r²SCAN single point (6 atoms, 147 k-points): 3 s on 4 vCPUs (AMD EPYC).", "Our DFT code, HSE06 single point with band energies (6 atoms, 147 k-points, bands at 5 k-points): 23 s on 16 vCPUs (AMD EPYC).", "Our DFT code, r²SCAN single point with band energies (6 atoms, 243 k-points, bands at 4 k-points): 7 s on 4 vCPUs (AMD EPYC).", "Our DFT code, r²SCAN DFPT Γ-point phonons, permittivity and Born charges with their ground state (6 atoms, 200 k-points, further k-points of its own for the field's response): 23 s on 4 vCPUs (Intel Xeon).", "pydefect, finite-size charge corrections, 43 runs: 2 to 6 s each on 4 vCPUs, summing to 1.9 min.", "Its runs, timed or not, include those on the perfect crystal, and the semilocal search for the defect's structures."]}}